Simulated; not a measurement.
{"formula": "BeI2", "space_group": "Ibam", "property": "point defect", "of": {"defect": "Cu on Be's site"}, "method": {"name": "r²SCAN+rVV10 supercell at one k-point, searched from several starting structures in PBEsol, corrected for its size, and set against HSE06's band edges", "program": "VASP 6.6.1, with our DFT code for the band edges and the permittivity, and pydefect 0.10.1 for the correction", "known_error": "Twenty-four acceptors' levels were 0.26 eV from measured ones on average, and mostly too deep; formation energies were 0.5 eV off for Schottky and Frenkel pairs, nearly all in halides, and a like calculation of neutral oxygen vacancies was 0.8 eV off."}, "notes": ["Charges from +3 to −3 were calculated, in a supercell of 48 atoms whose images lie 12.0 Å apart. There, at one mean-value k-point, away from Γ, VASP relaxed 22 defect structures with PBEsol, and then, with r²SCAN+rVV10, the best at each charge that the defect held. A relaxation stops, often at its first step in the second functional, once it is predicted to gain under 4 meV more in the first or 8 meV in the second, and that gain is counted. One that runs out of steps may have up to 50 meV left. The size correction (after Kumagai and Oba) uses a static permittivity of 4.0 to 6.1 by axis.", "The remaining notes are on the crystal's structure and ground state.", "A real form can lie above another if it is made at high pressure or temperature. DFT can also misrank two forms, as r²SCAN puts rutile above anatase, and hcp Co above bcc.", "The gap of a halide in r²SCAN+rVV10 is typically 25 to 35% too narrow, by our tests.", "With spin–orbit coupling a gap in r²SCAN+rVV10 is usually too narrow, so it needn't be nearer the real one than the gap without."], "caution": "Some of these results are doubtful; see the notes after them.", "structure": {"cell": {"a": 5.985, "b": 11.329, "c": 6.01}, "sites": [["Be", "4a", 0, 0, 0.25], ["I", "8j", 0.224, 0.1186, 0]], "relaxed_in": "r²SCAN+rVV10", "starting_structure": "a measured one from the Crystallography Open Database"}, "values": {"host_band_gap_eV": 4.78, "stable_charges": [1, 0, -1], "transition_levels": [{"charges": "+1/0", "above_valence_band_eV": 0.28, "below_conduction_band_eV": 4.5}, {"charges": "0/-1", "above_valence_band_eV": 1.58, "below_conduction_band_eV": 3.2}], "formation_energy_with_fermi_level_at_valence_band_top_eV": {"+1": 2.05, "0": 2.33, "-1": 3.91}, "formation_energy_with_fermi_level_in_mid_gap_eV": 1.52, "growth_for_these_energies": {"chemical_potentials_from_elements_at_0_K_eV": {"Cu": -0.46, "Be": 0.0}, "in_equilibrium_with": ["elemental Be", "solid CuBe₃ from the Materials Project"]}, "unpaired_electrons": {"+1": null, "0": 1, "-1": 0}, "capture_of_a_carrier": {"charge_before": 0, "captures": "electron", "zero_phonon_line_eV": 3.2, "relaxation_energy_eV": 0.23, "mean_phonon_energy_meV": 36, "huang_rhys_factor": 6.4, "classical_barrier_to_nonradiative_capture_eV": 9.51, "emission_peak_if_radiative_eV": 2.97, "emission_width_at_300_K_eV": 0.28}}, "ground_state": {"method": "r²SCAN+rVV10", "program": "our DFT code", "energy_above_hull_meV_per_atom": 13, "magnetic_order": "none"}, "notes_on_the_results": {"notes": ["Aligned by the mean electrostatic potential, HSE06's valence-band top lies 0.38 eV below r²SCAN+rVV10's, and its conduction-band bottom 0.19 eV above r²SCAN+rVV10's, whose gap is 4.21 eV with the supercell's settings. These values leave out spin–orbit coupling, which narrows the ground state's gap by 0.34 eV. Unless it is said below, a deep level stays put while those edges move, so its depth changes by that edge's shift.", "At a charge of −1, it has 4 I at 2.61 Å and 2 Be at 2.89 Å, where Be had 4 I at 2.42 Å and 2 Be at 3.01 Å. At a charge of 0, with one unpaired electron and 43% of the atoms' spin on one Cu, it has 4 I at 2.55 Å and 1 Be at 2.93 Å, where Be had 4 I at 2.42 Å and 1 Be at 3.01 Å. At a charge of +1, with two unpaired electrons and 60% of the atoms' spin on one Cu and three I, it has 4 I at 2.53 Å, where Be had 4 I at 2.42 Å.", "By these energies the crystal can't form from I₂ at 1000 K and 1 bar (−1.06 eV for I), so the growth that needs the least of that gas is taken, whether or not it is the best.", "At a charge of 0 the defect can capture an electron from the conduction-band bottom, which frees 3.20 eV. The atoms then move, by 3.1 amu^½ Å in mass-weighted distance, and give 0.23 eV to phonons, so the emission peaks at 2.97 eV. Of that relaxation, 0.09 eV is the correction for the cell's size, mostly for the ions' polarisation beyond it. The motion and its forces are only those within the cell. By the forces that set off that motion, the phonons' mean energy is 36 meV, and so the Huang–Rhys factor is 6.4. That makes the band 0.22 eV wide at half its height in the cold, and 0.28 eV at 300 K. The two states' parabolas cross 9.5 eV up, which is the classical barrier to capture without light. Any error in HSE06's gap passes into these energies. Stiff modes rule the phonons' mean energy, so the Huang–Rhys factor is a lower bound. In our tests in GaN, this method's emission peaks were 0.15 to 0.9 eV too low.", "Where Cu has a partly filled d or f shell, its levels are less sure, since r²SCAN misplaces such a shell. The spin isn't settled, since with no unpaired electrons the charge of +1 lies only about 0.06 eV higher than with two.", "With the Fermi level at the valence-band top, the formation energy is 3.91 eV at a charge of +3. By these runs that charge is never stable, and in a larger cell the defect may not keep it.", "With the Fermi level less than 0.87 eV below the conduction-band bottom its energy is below zero, so it would form until it had pushed the Fermi level back.", "The level (+1/0) lies inside r²SCAN's own valence band, and would leave the gap if it moved with that edge to HSE06's. By this method, the last hole at a charge of +1 is bound hardly more deeply, if at all, than one that traps itself in the perfect crystal, which gains 0.20 eV with its self-interaction avoided. So it may belong or pass to the host, and that charge may not be stable. Each charge's spin was chosen at a k-point that splits degenerate levels, and in PBEsol unless another came close there, so a higher one may be the true one. Only the nearest neighbours are listed, so longer bonds may be left out. HSE06 often makes so wide a gap too narrow, by a few tenths of an eV or, in the widest, by over 2 eV, so levels may lie further from one edge or both than is given, and one just inside the true gap may be missed. The edges' error also passes into the formation energies of charged states, and of those with a shallow or localised carrier.", "The remaining notes are on the crystal's structure and ground state.", "The crystal lies 13 meV per atom above another structure of this formula, a measured one (COD 1526855) in space group I4_1/acd."]}, "run_times": {"this_property": ["Our DFT code, r²SCAN single point, 2 runs (6 atoms): 6 s (48 k-points) and 10 s (200 k-points) on 4 vCPUs (AMD EPYC).", "Our DFT code, r²SCAN single point with band energies, 3 runs (6 atoms, 48 k-points): from 6 s (bands at 11 k-points) to 11 s (bands at 77 k-points) on 4 vCPUs (AMD EPYC), summing to 24 s.", "Our DFT code, HSE06 single point with band energies (6 atoms, 32 k-points, bands at 4 k-points): 47 s on 16 vCPUs (Intel Xeon).", "Our DFT code, r²SCAN single point with band energies (6 atoms, 5×5×5 k-mesh, bands at 4 k-points): 6 s on 4 vCPUs (Intel Xeon).", "Our DFT code, r²SCAN DFPT Γ-point phonons, permittivity and Born charges with their ground state (6 atoms, 48 k-points, further k-points of its own for the field's response): 17 s on 16 vCPUs (Intel Xeon).", "pydefect, finite-size charge corrections, 26 runs: 1 to 3 s each on 4 vCPUs (AMD EPYC), summing to 55 s.", "Its runs, timed or not, include those on the perfect crystal, and any on an element, but not those behind its hull of competing phases."]}}